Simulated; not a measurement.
{"property": "migration barrier of a dopant or an impurity", "host": "WS2", "host_structure": "bulk 2H", "guest": "Zn", "defect": "interstitial Zn", "charge": 0, "unpaired_electrons": 0, "choice_of_charge": "A rough first look in r²SCAN tried the charges +2 and 0. This one was taken as the lowest of those over part of the gap. It needn't be the stable one at a given Fermi level.", "definition": "The highest point of the lowest path that was found on which the guest can travel without end in at least one direction, counted from the defect's lowest form (a form is a relaxed local minimum), at a fixed charge and spin. As for diffusion in equilibrium, the path needn't pass through that form, though a guest that starts there has to get out of it first. The guest may take a host atom's site while that atom stays beside it (within 3.3 Å for the lowest form, unless the path has a lower one, and about 4.7 Å on the way, or 0.3 Å more in the larger cell). It leaves out the energy to form the defect, and any trapping at others.", "method": "Plane-wave PAW DFT in our DFT code, on the host's measured lattice (Schutte et al., 1987, doi:10.1016/0022-4596(87)90057-0), with the supercell fixed and all atoms free, but for one far atom in each layer, whose two coordinates along the layer were fixed to keep the layers in register. Forms were relaxed from many starts and joined by climbing-image elastic bands, in r²SCAN at 420 eV, in 72 sites with one mean-value k-point. The search then went on from its low forms and hops in 192 sites with one mean-value k-point. In all it took 64 relaxations and 35 bands in r²SCAN. r²SCAN's barrier is from single points on the deciding structures, at 520 eV with 2×2×2 k-points. HSE06's adds to each of those the change from r²SCAN to HSE06 in the 72-site cell, where both relaxed the forms and the bands. HSE06 had no search of its own. The barrier has no spin polarisation. Single points at 420 eV, with the searches' k-points, then tested the lowest form and the highest saddle against r²SCAN's triplet and, if that lay under 2.5 eV above, against a start with opposite spins. Warnings about magnetism can come from those. There is no zero-point, thermal, spin–orbit or added dispersion term.", "known_errors": "Against measured barriers of interstitials, r²SCAN missed 13 in covalent semiconductors, mostly silicon, by 0.11 eV on average (at worst 0.75 too low); 5 of H, Li and He in TiO₂, SnO₂ and In₂O₃ by 0.42 eV on average (at worst 1.15 too low); and 10 loosely measured ones, most in nitrides, by 0.43 eV on average (at worst 1.15 too low). HSE06 did about as well. None was of a halogen or in HfO₂, ZrO₂ or Al₂O₃, and a measured barrier can include trapping or be along a harder direction. The search can miss a lower form or path. A second one, with other random starts and twice the effort, moved 3 of 97 barriers by over 0.1 eV. VASP, on the same structures, came within 0.02 eV of 18 r²SCAN barriers of closed-shell defects in hosts with a gap, on average, and 0.11 at worst.", "migration_barrier_eV": {"r2SCAN": 1.07, "HSE06": 1.08}, "r2SCAN_barrier_is_for_travel": "within the (0 0 1) plane", "directions": {"about": "These are r²SCAN's as relaxed, and those by extent count from form A. Directions and planes are in the conventional cell, and stand for their equivalents, which together may span more dimensions than one path does. All but the lowest had a lighter search, and so are upper bounds.", "r2SCAN_barriers_by_extent_of_travel_eV": {"within the (0 0 1) plane": 1.09}}, "path": {"about": "Structures and energies here are r²SCAN's as relaxed, before the final single points, and energies count from form A. A letter stands for all of a form's copies by symmetry, and a hop may be taken either way. Up to five of the lowest forms are listed, with those on the path. Other atoms than those named may lie well off their sites.", "forms": {"A": {"r2SCAN_energy_eV": 0.0, "is": "Zn between the sites. Nearest to the guest are 6 S at 2.43 to 2.44 Å."}, "B": {"r2SCAN_energy_eV": 1.07, "is": "Zn between the sites. Nearest to the guest are 4 S at 2.17 to 2.31 Å."}, "C": {"r2SCAN_energy_eV": 1.34, "is": "Zn between the sites. Nearest to the guest are 4 S at 2.17 to 2.31 Å and 1 W at 2.71 Å."}}, "hops": [{"hop": 1, "between": ["A", "B"], "largest_moves": "Zn by 1.9 Å", "r2SCAN_energies_along_it_eV": [0.0, 0.21, 0.8, 1.09, 1.07], "is_the_highest": true}], "a_sequence_of_hops_that_repeats": [1, 1], "at_the_highest_saddle": "Nearest to the guest are 3 S at 2.16 to 2.25 Å and 1 S at 2.49 Å."}, "r2SCAN_as_relaxed_by_sites_in_the_supercell_eV": {"72": 1.17, "192": 1.09, "72, for the larger cell's form and saddle": 1.17}, "structures": {"about": "The cells are the host's measured ones. The atoms are those within 4.5 Å of the guest, in Å from it, as r²SCAN relaxed them. The saddle needn't lie beside the lowest form.", "space_group": "P6_3/mmc (194)", "conventional_cell_ang": [[3.153, 0.0, 0.0], [-1.577, 2.731, 0.0], [0.0, 0.0, 12.323]], "supercell_ang": [[12.612, 0.0, 0.0], [-6.306, 10.922, 0.0], [0.0, 0.0, 24.646]], "lowest_form": ["Zn 0.00 0.00 0.00", "S -1.58 -0.91 1.61", "S 1.58 0.91 -1.61", "S 0.00 -1.83 -1.61", "S -1.59 0.91 -1.61", "S 0.00 1.83 1.61", "S 1.59 -0.91 1.61", "W 0.00 1.82 -3.17", "W 1.58 -0.91 -3.17", "W 0.00 -1.82 3.17", "W -1.58 0.91 3.17", "W -1.58 -0.91 -3.17", "W 1.58 0.91 3.17", "S -3.15 1.82 1.58", "S 3.15 -1.82 -1.58", "S 0.00 -3.64 1.58", "S 0.00 3.64 -1.58", "S -3.15 -1.82 -1.58", "S 3.15 1.82 1.58"], "highest_saddle": ["Zn 0.00 0.00 0.00", "S -0.01 0.39 -2.13", "S 1.64 -0.64 1.40", "S -1.64 -0.64 1.40", "S 0.00 2.11 1.33", "W 0.00 0.29 2.97", "S 1.55 -2.34 -1.89", "S -1.57 -2.34 -1.89", "S 0.00 -3.32 1.34", "S 3.12 0.35 -1.90", "S -3.14 0.35 -1.90", "W 1.59 -0.56 -3.53", "W -1.60 -0.56 -3.53", "S 1.55 3.07 -1.90", "S -1.57 3.07 -1.91", "S 3.16 2.12 1.33", "S -3.17 2.12 1.32", "W 1.57 -2.44 2.94", "W -1.58 -2.44 2.93", "W -0.01 2.22 -3.55", "W 3.17 0.33 2.95", "W -3.18 0.33 2.94", "W 1.58 3.03 2.90", "W -1.59 3.02 2.90"]}, "warnings_in_any_run_including_those_set_aside": {"cutoff_below_recommended": "The cutoff of 420 eV is below the recommended 500 eV.", "neb_end_point": "The first end point has a residual force of 0.0831 eV/Å, so the barrier from this end point is underestimated.", "neb_electronic_states": "The barrier may be based on energies from two different electronic states.", "barrier_in_doubt": "The path is highest at an end point, so it has no barrier, to the accuracy of force_tolerance.", "lost_moment": "An atom or the cell lost its initial magnetic moment.", "changed_orbitals": "An atom's p, d or f electrons moved to other orbitals or atoms between two SCF runs.", "gap_may_close": "The band gap may be spurious or overestimated because this calculation uses exact exchange with too few k-points."}, "run_times": ["a first look at one charge, with several r²SCAN relaxations side by side, in our DFT code (73 atoms): 391 s on 16 vCPUs (AMD EPYC).", "a stretch of the search, which is many r²SCAN relaxations and elastic bands, in our DFT code, 3 runs (73 to 193 atoms): 1,899 to 6,460 s each on 16 vCPUs (AMD EPYC).", "r²SCAN single point, in our DFT code, 2 runs (73 atoms): 18 to 20 s each on 16 vCPUs (AMD EPYC).", "r²SCAN single point, at the higher cutoff and on the finer mesh, in our DFT code, 2 runs (193 atoms): 259 to 269 s each on 16 vCPUs (AMD EPYC).", "relaxations in r²SCAN and then in HSE06, in our DFT code (73 atoms): 109 s on 16 vCPUs (AMD EPYC).", "elastic bands in r²SCAN and then in HSE06, with their ends' relaxations, in our DFT code (73 atoms): 373 s on 16 vCPUs (AMD EPYC).", "HSE06 single point, in our DFT code (73 atoms): 67 s on 16 vCPUs (AMD EPYC).", "r²SCAN single points that test a closed shell against spin-polarised states, in our DFT code (193 atoms): 491 s on 16 vCPUs (AMD EPYC).", "r²SCAN and HSE06 single points that test a closed shell against spin-polarised states, in our DFT code, 2 runs (73 atoms): 434 to 464 s each on 16 vCPUs (AMD EPYC)."]}